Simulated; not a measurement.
{"formula": "TaSe", "space_group": "R-3m", "property": "one free layer's structure and bands, and the energy to peel it off the crystal", "method": {"name": "r²SCAN+rVV10", "program": "dft", "known_error": "In our tests its exfoliation energies lay within the wide scatter of measurements for three crystals and 35% under the one measurement for a fourth, and of gapless layers only graphene has been compared, whose work function it put 0.3 eV too low."}, "notes": ["The layer's values leave out spin–orbit coupling.", "The shortest contact between the crystal's layers is Se–Se.", "The layer was relaxed with about 14 Å of vacuum between its images, keeping its symmetry, and wasn't tested for distortions or unstable vibrations. Its cell is converged to about 0.3% by its stress, with any steps made between relaxations in fixed cells.", "The space group and the ground state are the bulk crystal's, as are the sizes of the errors in the later notes, though their warnings about the method hold for the layer too."], "structure": {"free_layer": {"layer_group_in_its_standard_setting": "p-3m1", "cell": {"a": 3.318, "b": 3.318, "gamma": 120.0}, "columns": ["element", "x", "y", "height_Å"], "atoms": [["Ta", 0.6667, 0.3333, -1.08], ["Ta", 0.3333, 0.6667, 1.08], ["Se", 0.0, 0.0, -2.807], ["Se", 0.0, 0.0, 2.807]], "relaxed_in": "r²SCAN+rVV10"}, "bulk_crystal": {"cell": {"a": 3.324, "c": 26.359}, "sites": [["Ta", "6c", 0, 0, 0.1257], ["Se", "6c", 0, 0, 0.3938]], "relaxed_in": "r²SCAN+rVV10", "starting_structure": "a calculated one from the Alexandria database"}}, "values": {"exfoliation_energy_meV_per_Å2": 24.2, "exfoliation_energy_meV_per_atom": 58, "layer_band_gap_eV": 0.0, "layer_states_at_fermi_level_per_eV_per_atom": 0.35, "layer_work_function_eV": 4.94, "layer_magnetic_order": "none", "layer_thickness_between_outermost_nuclei_Å": 5.61, "layer_strain_when_freed_percent": -0.2, "layer_spacing_in_the_crystal_Å": 8.79, "shortest_contact_between_layers_Å": 3.72}, "ground_state": {"method": "r²SCAN+rVV10", "program": "dft", "energy_above_hull_meV_per_atom": 62, "magnetic_order": "none"}, "run_times": {"this_property": ["r²SCAN+rVV10 single point, 8 runs (4 atoms): from 8 s (289 k-points, cell with vacuum) to 37 s (2,312 k-points) on 4 vCPUs (AMD EPYC), summing to 3.2 min.", "r²SCAN+rVV10 single point (4 atoms, 2,312 k-points): 20 s on 16 vCPUs (AMD EPYC).", "r²SCAN+rVV10 relaxation in a fixed cell, 3 runs (4 atoms, 289 k-points, cell with vacuum): from 11 s (4 steps) to 13 s (6 steps) on 4 vCPUs (AMD EPYC), summing to 37 s.", "r²SCAN+rVV10 single point with band energies (4 atoms, 289 k-points, bands at 172 k-points, cell with vacuum): 7 s on 16 vCPUs (AMD EPYC).", "Together these used 22 vCPU-minutes."]}}